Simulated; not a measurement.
{"property": "binding energies and charge levels of a defect pair", "host": "silicon", "formula": "Si", "space_group": "Fd-3m", "defect": "Au on a site of Si next to Sb on a site of Si", "symbol": "Au_Si–Sb_Si", "method": "The defects' values and the gaps are calculated by DFT, and not measured. The main ones are the hybrid HSE06's, with r²SCAN's beside them where those were obtained. The program is the DFT code, a plane-wave PAW code, at 420 eV, with one mean-value k-point in each supercell. In every functional the cell is held at r²SCAN's lattice, and the host's sites and the distances between them are r²SCAN's. At each charge r²SCAN relaxed many starts in the small cell (sites, bonds made or broken, spins and random moves), and the best of those in the main cell. HSE06 then relaxed the best few at the charges that might be stable, with further starts where a carrier might settle on one atom. In the main cell the lowest states' energies add r²SCAN's change from that k-point to a 2×2×2 mesh. Charged cells have Kumagai and Oba's correction (Phys. Rev. B 89, 195205), by our own code, with the static permittivity. Band edges are the perfect crystal's in the same functional, a hybrid's from a coarse mesh plus r²SCAN's change to a fine one, and they aren't shifted to the measured gap. As a check of the size, r²SCAN's lowest structures were relaxed again in the large cell. There is no spin–orbit coupling, dispersion term or vibrational energy. Each run's spin is collinear and fixed. Open shells with no net spin were tried only on dangling bonds in a covalent crystal, or where some moments had turned over by themselves. Holes on separate anions were mostly tried only with parallel spins, so their net spin is undecided.", "known_error": "Against 60 measured levels of pairs, most of them in Si and none a deep one in an oxide, this method's HSE06 missed by 0.09 eV on average and by at most 0.42, so close levels or spins may be in the wrong order, and 14 of the 60 came out metastable or at or beyond a band's edge. Against 18 measured binding energies HSE06 missed by 0.21 eV on average and by at most 0.74, nearly always binding too strongly. Other functionals' values weren't checked against measurements. Levels in wide-gap oxides and nitrides are probably less sure, since they move with the share of exact exchange. The large cell moved about 95% of r²SCAN's levels and bindings by 0.09 eV or less, though it tends to move a layered host's further. Searching 61 defects again, with three times the random moves, found a lower state in HSE06 for 5 of them, by 0.2 to 0.5 eV, and at 7 of 183 stable charges.", "definitions": "The two parts are nearest neighbours of their kinds of site, and an interstitial lies beside its partner or on an atom beside it. A binding energy is the separate parts' energy less the pair's, so it's positive where they attract. At a fixed charge the parts share it in the cheapest way that their counted states allow, which may leave a hole (h⁺) or an electron (e⁻) to the crystal. At a given Fermi level each has its own stable charge, and electrons come and go at that level. A neutral defect is the lowest of its neutral state and its charged ones with their carriers given to the crystal, at the band's edge or self-trapped. Each charge has the lowest sites, shape and spin that were found for it, so a level may join states on unlike sites. Levels are thermodynamic. Stable charges, structures and unlabelled values are HSE06's. A level at or just beyond an edge is of a localised state, and may lie inside the real gap, above all where HSE06's is too narrow. Another functional's values are for the same charges, from its own valence band, and may lie outside its own gap. They're left out where no such state was obtained in it, or its lowest isn't counted. A state isn't counted if a carrier has over 30% of its weight spread on the far half of the atoms, so shallow, hydrogen-like levels are missing, and such a donor or acceptor shows as charged across the gap. Nor is one in which the host breaks down at an extreme charge, by joining its anions with more holes than the parts bring or by further atoms leaving their sites, though most that have a milder charge's shape do count, as do most pairs with v_O at +2. Such states weren't searched in full. A state's energy is its cell's less the perfect cell's, with its electrons exchanged at the valence band's top and no reservoir for its atoms. Its nearest atoms are in Å from its middle. An atom's moment is the spin in its share of the cell, which can be a neighbour's dangling bond's. A small v is a vacancy.", "notes_with_values_in_HSE06_unless_they_name_another_method": ["Some of these results are doubtful; see the notes after them."], "band_gap_eV": {"HSE06": 1.14, "r2SCAN": 0.77}, "binding_energies": {"at_fixed_charge": [{"reaction": "Au_Si(0) + Sb_Si(+1) → Au_Si–Sb_Si(+1)", "binding_eV": {"HSE06": 0.24, "r2SCAN": 0.15, "r2SCAN_in_the_large_cell": 0.25}}, {"reaction": "Au_Si(-1) + Sb_Si(+1) → Au_Si–Sb_Si(0)", "binding_eV": {"HSE06": 0.62, "r2SCAN": 0.6, "r2SCAN_in_the_large_cell": 0.6}}, {"reaction": "Au_Si(-1) + Sb_Si(+1) + e⁻ → Au_Si–Sb_Si(-1)", "binding_eV": {"HSE06": 0.99}}], "by_fermi_level_in_HSE06": [{"fermi_level": "the valence band's top", "reaction": "Au_Si(+1) + Sb_Si(+1) + e⁻ → Au_Si–Sb_Si(+1)", "binding_eV": {"HSE06": 0.05}}, {"fermi_level": "mid-gap", "reaction": "Au_Si(0) + Sb_Si(+1) + e⁻ → Au_Si–Sb_Si(0)", "binding_eV": {"HSE06": 0.51}}, {"fermi_level": "the conduction band's bottom", "reaction": "Au_Si(-1) + Sb_Si(+1) + e⁻ → Au_Si–Sb_Si(-1)", "binding_eV": {"HSE06": 0.99}}], "between_neutral_defects_in_HSE06": {"binding_eV": {"HSE06": 1.08}, "with_their_carriers_in_the_crystal": ["Sb_Si(+1)"]}}, "stable_charges_in_HSE06": [1, 0, -1], "charge_transition_levels": [{"transition": "(+1/0)", "above_valence_band_eV": {"HSE06": 0.31, "r2SCAN": 0.07, "r2SCAN_in_the_large_cell": 0.16}, "below_conduction_band_in_HSE06_eV": 0.84}, {"transition": "(0/-1)", "above_valence_band_eV": {"HSE06": 0.77, "r2SCAN": 0.57, "r2SCAN_in_the_large_cell": 0.56}, "below_conduction_band_in_HSE06_eV": 0.38}], "levels_at_or_just_beyond_an_edge_in_HSE06": [{"transition": "(-1/-2)", "above_valence_band_eV": {"HSE06": 1.18, "r2SCAN": 0.97, "r2SCAN_in_the_large_cell": 0.97}, "below_conduction_band_in_HSE06_eV": -0.04}], "parts_alone": {"Au_Si": {"stable_charges_in_HSE06": [1, 0, -1], "charge_transition_levels": [{"transition": "(+1/0)", "above_valence_band_eV": {"HSE06": 0.19, "r2SCAN": 0.08, "r2SCAN_in_the_large_cell": 0.1}, "below_conduction_band_in_HSE06_eV": 0.96}, {"transition": "(0/-1)", "above_valence_band_eV": {"HSE06": 0.68, "r2SCAN": 0.52, "r2SCAN_in_the_large_cell": 0.51}, "below_conduction_band_in_HSE06_eV": 0.46}], "levels_at_or_just_beyond_an_edge_in_HSE06": [{"transition": "(+2/+1)", "above_valence_band_eV": {"HSE06": -0.08, "r2SCAN": -0.15, "r2SCAN_in_the_large_cell": -0.1}, "below_conduction_band_in_HSE06_eV": 1.23}, {"transition": "(-1/-2)", "above_valence_band_eV": {"HSE06": 1.18, "r2SCAN": 0.94, "r2SCAN_in_the_large_cell": 0.93}, "below_conduction_band_in_HSE06_eV": -0.04}]}, "Sb_Si": {"stable_charges_in_HSE06": [1], "charge_transition_levels": []}}, "states": [{"method": "HSE06", "charge": 4, "stable_for_fermi_levels_eV": null, "net_spin_μB": 0, "structure": "One Au lies on a 4-fold site of Si, with 3 Si at 2.45 to 2.47 Å and 1 Sb at 2.66 Å. One Sb lies on a 4-fold site of Si, with 3 Si at 2.54 to 2.55 Å and 1 Au at 2.66 Å. Those two atoms are 2.66 Å apart.", "energy_eV": {"HSE06": -18365.484}, "of_which_Kumagai_Oba_correction_eV": 1.674}, {"method": "HSE06, with r²SCAN's change to the finer mesh in its energy", "charge": 3, "stable_for_fermi_levels_eV": null, "net_spin_μB": 1, "structure": "One Au lies on a 4-fold site of Si, with 3 Si at 2.43 to 2.46 Å and 1 Sb at 2.65 Å. One Sb lies on a 4-fold site of Si, with 3 Si at 2.53 to 2.56 Å and 1 Au at 2.65 Å. Those two atoms are 2.65 Å apart. Its largest moments, in μB, are 0.24 on Si and 0.18 on Au.", "energy_eV": {"HSE06": -18366.004}, "of_which_Kumagai_Oba_correction_eV": 1.04}, {"method": "HSE06, with r²SCAN's change to the finer mesh in its energy", "charge": 2, "stable_for_fermi_levels_eV": null, "net_spin_μB": 0, "structure": "One Au lies on a 4-fold site of Si, with 3 Si at 2.38 to 2.47 Å and 1 Sb at 2.61 Å. One Sb lies on a 4-fold site of Si, with 3 Si at 2.50 to 2.56 Å and 1 Au at 2.61 Å. Those two atoms are 2.61 Å apart.", "energy_eV": {"HSE06": -18366.425}, "of_which_Kumagai_Oba_correction_eV": 0.541}, {"method": "HSE06, with r²SCAN's change to the finer mesh in its energy", "charge": 1, "stable_for_fermi_levels_eV": [0.0, 0.31], "net_spin_μB": 1, "structure": "One Sb lies on a 4-fold site of Si, with 3 Si at 2.53 to 2.54 Å and 1 Au at 2.61 Å. One Au lies on a 4-fold site of Si, with 3 Si at 2.41 to 2.43 Å and 1 Sb at 2.61 Å. Those two atoms are 2.61 Å apart. Its largest moments, in μB, are 0.27 on Si and 0.19 on Au.", "energy_eV": {"HSE06": -18366.534}, "of_which_Kumagai_Oba_correction_eV": 0.184, "nearest_atoms": ["Sb -0.75 0.75 -0.76", "Au 0.75 -0.75 0.76", "Si 2.22 0.63 2.07", "Si 2.22 -2.07 -0.64", "Si -0.69 -2.13 2.14", "Si -2.18 -0.74 -2.21", "Si -2.18 2.20 0.74", "Si 0.78 2.19 -2.19"], "next_state_found": {"method": "HSE06, with r²SCAN's change to the finer mesh in its energy", "higher_by_eV": {"HSE06": 0.11}, "net_spin_μB": 3, "structure": "One Sb lies on a 4-fold site of Si, with 3 Si at 2.55 Å and 1 Au at 2.66 Å. One Au lies on a 4-fold site of Si, with 3 Si at 2.42 Å and 1 Sb at 2.66 Å. Those two atoms are 2.66 Å apart. Its largest moments, in μB, are 0.52 on Au, 0.31 on Si, 0.30 on Si, 0.29 on Si and 0.25 on Sb."}}, {"method": "HSE06, with r²SCAN's change to the finer mesh in its energy", "charge": 0, "stable_for_fermi_levels_eV": [0.31, 0.77], "net_spin_μB": 2, "structure": "One Sb lies on a 4-fold site of Si, with 3 Si at 2.52 to 2.54 Å and 1 Au at 2.62 Å. One Au lies on a 4-fold site of Si, with 3 Si at 2.38 to 2.40 Å and 1 Sb at 2.62 Å. Those two atoms are 2.62 Å apart. Its largest moments, in μB, are 0.38 on Au, 0.28 on Si, 0.28 on Si and 0.21 on Si.", "energy_eV": {"HSE06": -18366.228}, "of_which_Kumagai_Oba_correction_eV": 0, "nearest_atoms": ["Sb -0.73 0.77 -0.77", "Au 0.73 -0.77 0.77", "Si -0.71 -2.12 2.12", "Si 2.07 -2.10 -0.72", "Si 2.07 0.72 2.10", "Si 0.72 2.23 -2.23", "Si -2.20 -0.72 -2.19", "Si -2.20 2.19 0.72"], "next_state_found": {"method": "HSE06, with r²SCAN's change to the finer mesh in its energy", "higher_by_eV": {"HSE06": 0.02}, "net_spin_μB": 0, "structure": "One Sb lies on a 4-fold site of Si, with 3 Si at 2.53 Å and 1 Au at 2.64 Å. One Au lies on a 4-fold site of Si, with 3 Si at 2.36 to 2.39 Å and 1 Sb at 2.64 Å. Those two atoms are 2.64 Å apart."}}, {"method": "HSE06, with r²SCAN's change to the finer mesh in its energy", "charge": -1, "stable_for_fermi_levels_eV": [0.77, 1.14], "net_spin_μB": 1, "structure": "One Sb lies on a 4-fold site of Si, with 3 Si at 2.53 Å and 1 Au at 2.64 Å. One Au lies on a 4-fold site of Si, with 3 Si at 2.35 to 2.37 Å and 1 Sb at 2.64 Å. Those two atoms are 2.64 Å apart. Its largest moments, in μB, are 0.20 on Au, 0.19 on Si and 0.17 on Si.", "energy_eV": {"HSE06": -18365.461}, "of_which_Kumagai_Oba_correction_eV": 0.006, "nearest_atoms": ["Sb -0.73 0.77 -0.78", "Au 0.73 -0.77 0.78", "Si -0.81 -2.05 2.03", "Si 2.11 0.76 1.94", "Si 2.10 -1.95 -0.76", "Si 0.70 2.25 -2.26", "Si -2.21 -0.65 -2.25", "Si -2.21 2.25 0.65"]}, {"method": "HSE06, with r²SCAN's change to the finer mesh in its energy", "charge": -2, "stable_for_fermi_levels_eV": null, "net_spin_μB": 0, "structure": "One Au lies 0.35 Å from a 4-fold site of Si, with 3 Si at 2.34 Å and 1 Sb at 2.63 Å. One Sb lies on a 4-fold site of Si, with 3 Si at 2.54 Å and 1 Au at 2.63 Å. Those two atoms are 2.63 Å apart.", "energy_eV": {"HSE06": -18364.279}, "of_which_Kumagai_Oba_correction_eV": 0.206}], "search": {"charges_tried": [-4, -3, -2, -1, 0, 1, 2, 3, 4], "r2SCAN_relaxations_in_the_small_cell": 312, "r2SCAN_relaxations_in_the_main_cell": 18, "HSE06_relaxations": 10}, "host_crystal": {"lattice": "relaxed in r²SCAN", "primitive_cell_Å": ["0.0000 2.7221 -2.7221", "-2.7221 -2.7221 0.0000", "0.0000 2.7221 2.7221"], "atoms_Å": ["Si -2.0415 0.6805 -2.0416", "Si -0.6805 2.0416 2.0416"], "static_permittivity_in_r2SCAN_xx_yy_zz": [11.7, 11.7, 11.7], "supercells": {"small": {"atoms": 64, "nearest_image_Å": 10.9}, "main": {"atoms": 216, "nearest_image_Å": 16.3, "matrix": [[-3, -6, -3], [-3, 0, 3], [-3, 0, -3]], "k_point": [0.23, -0.23, -0.25]}, "large": {"atoms": 512, "nearest_image_Å": 21.8}}}, "notes_on_the_results": {"notes_with_values_in_HSE06_unless_they_name_another_method": ["Au_Si–Sb_Si(0) has another spin within 0.1 eV, so its spin is undecided.", "Au_Si(+1) has another spin within 0.1 eV, so its spin is undecided.", "Au_Si(0) has another spin within 0.1 eV, so its spin is undecided.", "Au_Si(-1) has another spin within 0.1 eV, so its spin is undecided."]}, "run_times": ["search of many r²SCAN relaxations, four at a time, in the small cell, 14 runs (64 atoms): 256 to 1,202 s each on 16 vCPUs (AMD EPYC, Intel Xeon).", "r²SCAN relaxation, in the main cell, 22 runs: 70 to 314 s each on 8 vCPUs (AMD EPYC, Intel Xeon).", "HSE06 band edges, in the primitive cell (2 atoms): 7 s on 32 vCPUs (AMD EPYC).", "r²SCAN band edges, in the primitive cell, 2 runs (2 atoms): 6 to 14 s each on 32 vCPUs (AMD EPYC).", "HSE06 relaxation, in the main cell, 11 runs: 7 to 73 s each on one H100.", "r²SCAN single point, in the main cell on 2×2×2 k-points, 24 runs: 87 to 340 s each on 16 vCPUs (AMD EPYC).", "r²SCAN single point, in the main cell, 10 runs: 61 to 185 s each on 8 vCPUs (AMD EPYC, Intel Xeon).", "r²SCAN relaxation, in the large cell: 113 s on 32 vCPUs (AMD EPYC).", "r²SCAN relaxation, in the large cell, 5 runs: 10 to 40 s each on one H100."]}